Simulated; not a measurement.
{"formula": "Mn2Ni9Te", "space_group": "P4/mmm", "property": "relaxed structure and formation energy", "method": {"name": "r²SCAN", "program": "dft", "known_error": "On magnetic metals in our tests, it missed measured formation enthalpies by 0.08 eV per atom and volumes by 2% on average. Its competing phases and elements may have used any of our builds. Put on one zero, their energies agreed within 0.13 meV per atom in nine of ten, but about one magnetic run in fifty ended in another state."}, "notes": ["A learned potential took the relaxation's first steps, and DFT finished it. No distortion of lower symmetry was looked for, except any that an order of spins or orbitals brings, so the crystal may be unstable against one.", "The values with spin–orbit coupling rest on a further run, with no atom moved and the spins started along c. All the others leave it out.", "The hull is built from a list of measured and predicted phases of these elements, in the same method. Most of those were relaxed by a learned potential and then loosely by DFT, which in a few left the potential's cell as it was.", "In our tests the cohesive energies of 22 transition metals missed by 0.4 eV per atom on average, and a compound carries its elements' errors in proportion.", "The states at the Fermi level are averaged over about 0.1 eV.", "A label such as Ni1 counts that element's sites, in the structure's order.", "Our list of phases has no other structure of this formula, so none was compared.", "r²SCAN can give a metal moments that are too large, or that the real one lacks, and can choose the wrong order."], "caution": "Some of these results are doubtful; see the notes after them.", "structure": {"cell": {"a": 3.613, "c": 10.829}, "sites": [["Mn", "2g", 0, 0, 0.3417], ["Ni", "1c", 0.5, 0.5, 0], ["Ni", "2e", 0, 0.5, 0.5], ["Ni", "2h", 0.5, 0.5, 0.3376], ["Ni", "4i", 0, 0.5, 0.1784], ["Te", "1a", 0, 0, 0]], "relaxed_in": "r²SCAN", "before_relaxation": {"source": "a calculated one from the Alexandria database", "space_group": "P4/mmm", "cell": {"a": 3.639, "c": 10.85}, "sites": [["Mn", "2g", 0, 0, 0.3413], ["Ni", "1c", 0.5, 0.5, 0], ["Ni", "2e", 0, 0.5, 0.5], ["Ni", "2h", 0.5, 0.5, 0.3381], ["Ni", "4i", 0, 0.5, 0.1784], ["Te", "1a", 0, 0, 0]]}}, "values": {"formation_energy_eV_per_atom": -0.108, "energy_above_hull_meV_per_atom": 61, "cohesive_energy_eV_per_atom": 4.33, "band_gap_eV": 0.0, "states_at_fermi_level_per_eV_per_atom": 0.46, "unenhanced_sommerfeld_coefficient_mJ_per_K2_per_mol_of_atoms": 1.08, "density_g_per_cm3": 9.0, "volume_Å3_per_atom": 11.78, "magnetic_order": "ferromagnetic", "kind_of_order_is_decided_in_this_method": false, "net_moment_μB_per_formula_unit": 12.49, "formation_energy_with_spin_orbit_eV_per_atom": -0.105, "band_gap_with_spin_orbit_eV": 0.0, "states_at_fermi_level_with_spin_orbit_per_eV_per_atom": 0.46, "dimensions_of_bonding": 3, "is_polar": false, "nearest_neighbours_Å": {"Mn–Ni": 2.49, "Ni–Ni": 2.5, "Ni–Te": 2.55}, "neighbours": {"Mn": "12 Ni (4 at 2.49, 4 at 2.53 and 4 at 2.56 Å) [cuboctahedron]", "Ni1": "4 Te at 2.55 Å and 8 Ni at 2.64 Å", "Ni2": "4 Mn at 2.49 Å and 8 Ni (4 at 2.52 and 4 at 2.55 Å) [cuboctahedron]", "Ni3": "8 Ni (4 at 2.50 and 4 at 2.52 Å) and 4 Mn at 2.56 Å [cuboctahedron]", "Ni4": "8 Ni (2 at 2.50, 4 at 2.55 and 2 at 2.64 Å), 2 Mn at 2.53 Å and 2 Te at 2.64 Å", "Te": "12 Ni (4 at 2.55 and 8 at 2.64 Å) [TeNi₁₂ cuboctahedron]"}, "shortest_distances_of_other_pairs_Å": {"Mn–Mn": 3.43}, "lowest_mixture_of_other_formulas": [{"formula": "MnNi3", "space_group": "Pm-3m", "share_of_atoms": 0.667, "formation_energy_eV_per_atom": -0.203, "structure_is_from": "the Materials Project"}, {"formula": "Ni3Te2", "space_group": "R32", "share_of_atoms": 0.208, "formation_energy_eV_per_atom": -0.162, "structure_is_by_analogy": true}, {"formula": "Ni", "share_of_atoms": 0.125}], "energy_above_that_mixture_meV_per_atom": 61}, "notes_on_the_results": {"notes": ["Through its 4 Te, Ni1 shares edges with 12 Ni, and corners with 20 Ni (Ni–Te–Ni 119 to 180°). Through its 2 Te, Ni4 shares edges with 3 Ni, and corners with 16 Ni (Ni–Te–Ni 58 to 180°). That count leaves out Mn.", "The formation energy is relative to antiferromagnetic δ-Mn (lower in r²SCAN than its usual form), ferromagnetic fcc Ni and trigonal Te.", "The Ni₃Te₂ in the mixture lies 14 meV per atom below a measured form, which is in space group P2_1/m (COD 1533591).", "The magnetic order is undecided, since the lowest states are too close to rank with confidence."]}, "run_times": {"relaxation_and_ground_state": ["The learned potential PET-OMat, first guess at the structure, which DFT may not use (12 atoms): 7 s on 4 vCPUs (Intel Xeon).", "r²SCAN single point, 6 runs (12 atoms, spin-polarised): from 19 s (100 k-points) to 73 s (324 k-points, light settings) on 4 vCPUs (Intel Xeon), summing to 3.5 min.", "r²SCAN single point, 14 runs (spin-polarised): from 15 s to 70 s (both of those: 24 atoms, 192 k-points, light settings) on 16 vCPUs, summing to 8.8 min.", "r²SCAN relaxation (12 atoms, 288 k-points, spin-polarised, 6 steps): 15 s on 16 vCPUs (Intel Xeon).", "r²SCAN single point with band energies (12 atoms, 784 k-points, bands at 170 k-points, spin-polarised): 45 s on 16 vCPUs (Intel Xeon).", "r²SCAN single point with density of states (12 atoms, 128 k-points, 1,024-point k-mesh for the density of states, spin-polarised): 11 s on 16 vCPUs (AMD EPYC).", "r²SCAN+SOC single point with density of states (12 atoms, 128 k-points, 1,024-point k-mesh for the density of states): 2.0 min on 16 vCPUs (Intel Xeon).", "Together these used 3.5 vCPU-hours."]}}